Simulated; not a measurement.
{"formula": "Zn3BeSe4", "space_group": "I-42m", "property": "electronic permittivity and Born charges", "method": {"name": "HSE06 perturbation theory, with the ions held, on the structure from r²SCAN", "program": "dft", "known_error": "In our tests of HSE06 on 19 crystals without moments, the electronic permittivity was typically 2% from the measured one, and at worst 35% too low."}, "notes": ["Those differ slightly, which adds to the error of any difference between the runs, and can by itself fail a check.", "The indices and the reflectance, at normal incidence, hold well below the gap and above the vibrations, and the polarisability is by Clausius and Mossotti's relation. A single permittivity is a mean over directions, and the single index and the reflectance follow from the mean electronic permittivity. The principal indices are listed lowest first, and the birefringence is their spread.", "Tensors have x along a and y in the plane of a and b, and a Born tensor is that of the atom at its site's listed position, with a row for each direction of the field. An element's sites are numbered in the structure's order.", "The structure's stability wasn't tested in HSE06.", "The remaining notes are on the crystal's structure and ground state.", "The gap in r²SCAN is typically 20 to 30% too narrow, by our tests."], "caution": "Some of these results are doubtful; see the notes after them.", "values": {"electronic_permittivity": 5.91, "refractive_index": 2.43, "principal_refractive_indices": [2.425, 2.435, 2.435], "birefringence": 0.01, "reflectance_below_the_gap": 0.174, "electronic_polarisability_Å3_per_formula_unit": 25.1, "electronic_permittivity_tensor": [[5.93, 0, 0], [0, 5.93, 0], [0, 0, 5.88]], "born_charges_e": [{"site": "Zn1", "mean": 2.05, "tensor": [[2.14, 0, 0], [0, 2.14, 0], [0, 0, 1.87]]}, {"site": "Zn2", "mean": 2.02, "tensor": [[1.98, -0.08, 0], [0.08, 1.98, 0], [0, 0, 2.11]]}, {"site": "Be", "mean": 1.71, "tensor": [[1.72, 0, 0], [0, 1.72, 0], [0, 0, 1.69]]}, {"site": "Se", "mean": -1.95, "tensor": [[-1.96, -0.07, 0.1], [-0.07, -1.96, 0.1], [0.07, 0.07, -1.95]]}]}, "structure": {"cell": {"a": 5.542, "c": 11.049}, "sites": [["Zn", "2a", 0, 0, 0], ["Zn", "4d", 0, 0.5, 0.25], ["Be", "2b", 0, 0, 0.5], ["Se", "8i", 0.2342, 0.2342, 0.3815]], "relaxed_in": "r²SCAN", "starting_structure": "a calculated one from the Alexandria database"}, "ground_state": {"method": "r²SCAN", "program": "dft", "energy_above_hull_meV_per_atom": 10, "magnetic_order": "none"}, "notes_on_the_results": {"notes": ["The field's k-mesh was a little too coarse. So HSE06's response is corrected by two thirds of the change that r²SCAN shows from that mesh to a converged one, since HSE06's electronic permittivity changed by about that share in our tests. Uncorrected, the mean electronic permittivity is 5.73."]}, "run_times": {"this_property": ["HSE06 single point (8 atoms, 32 k-points): 15 s on 16 vCPUs (AMD EPYC).", "HSE06 DFPT permittivity and Born charges with their ground state (8 atoms, 32 k-points): 5.6 min on 16 vCPUs (AMD EPYC).", "r²SCAN DFPT permittivity and Born charges with their ground state (8 atoms, 32 k-points): 58 s on 4 vCPUs (AMD EPYC).", "r²SCAN DFPT permittivity and Born charges with their ground state (8 atoms, 5×5×5 k-mesh, 5×5×5 k-mesh for the density and further k-points of its own for the field's response): 10 s on 16 vCPUs (AMD EPYC).", "Together these used 1.7 vCPU-hours."]}}